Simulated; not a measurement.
{"title": "SiH₂Cl* → SiH₂* + Cl*, at the two atoms of one dimer (Si–SiH₂Cl and Si–Cl) on Si(001)-2×1, strained by +1.5% in its plane", "sort": "decomposition of an adsorbed fragment", "process": "epitaxy on Si from the vapour, or its doping, pretreatment or contamination", "equation": "SiH₂Cl* → SiH₂* + Cl*", "surface": "Si(001)-2×1, strained by +1.5% in its plane: rows of dimers, eight to a cell. It is clean but for the reacting site. The site is the two atoms of one dimer (Si and Si), of which the first bears SiH₂Cl and the second Cl. In the equation, * marks a group on the surface.", "series": [{"series": "decomposition of an adsorbed fragment, as the strain changes (reaction: SiH₂Cl* → SiH₂* + Cl*; crystal: Si; face: (001)-2×1; cover of the other sites: none; other atom's group: Cl; at the two atoms of one dimer (Si–SiH₂Cl and Si–Cl))", "what_changes": "the strain", "here": "strained by +1.5% in its plane"}, {"series": "decomposition of an adsorbed fragment, as the reaction changes (crystal: Si; face: (001)-2×1; cover of the other sites: none; other atom's group: Cl; strain: strained by +1.5% in its plane; at the two atoms of one dimer (Si–SiH₂Cl and Si–Cl))", "what_changes": "the reaction", "here": "SiH₂Cl* → SiH₂* + Cl*"}, {"series": "decomposition of an adsorbed fragment, as the crystal changes (reaction: SiH₂Cl* → SiH₂* + Cl*; face: (001)-2×1; cover of the other sites: none; site: the two atoms of one dimer; other atom's group: Cl; strain: strained by +1.5% in its plane)", "what_changes": "the crystal", "here": "Si, at the two atoms of one dimer (Si–SiH₂Cl and Si–Cl)"}], "method": {"slab": "The slab has 7 atomic layers, and was built, before its strain, at the bulk's r²SCAN+rVV10 lattice constants. Its lowest two layers are held, as is the underside's ending of H. The top's reconstruction and cover were chosen, and weren't tested against others. For this record DFT relaxed all but the 64 held atoms of the slab's 149 (Si₁₁₃H₃₄Cl₂), in a periodic cell of 15.61 by 15.61 Å at 90° (2.44 nm²) that is 25 Å high.", "dft": "Plane-wave PAW DFT in our DFT code, with a cutoff of 510 eV (around which the plane waves fade out), the single k-point (0.25, 0.25), Gaussian smearing of 0.02 eV and a dipole correction. Structures were converged on r²SCAN+rVV10's own forces, to 0.03 eV/Å unless a doubt says otherwise, by our optimiser, in which a learned potential only chooses the next point. Each energy is then a single point with a search for lower electronic states, magnetic ones included. The values in HSE06-D3(BJ), rev-vdW-DF2 and RPBE are such single points on r²SCAN+rVV10's structures, and not those methods' own minima or saddles. RPBE has no dispersion term, so can put a state that dispersion binds, as it does a large adsorbed molecule, far too high.", "search": "Paths were searched with the potential PET-MAD (PET-MAD-S 1.6, learned from r²SCAN without spin), with D3(BJ) added. From 13 choices of reacting atoms it relaxed 105 poses with the bonds half made, tried to climb from 16 of them to saddles, and drove the bonds from 10 other starts, and found 12 paths, repeats included. The choices were of these sorts: the group's Cl moves to a surface Si atom that is two bonds from its site, and its Si atom bonds to a surface Si atom that is bonded to its site; the group's Cl moves to a surface Si atom that is two bonds from its site, and its Si atom bonds to a surface Si atom that is two bonds from its site; the group's Cl moves to a surface Si atom that is two bonds from its site, and its Si atom bonds to a surface Si atom that is three or more bonds from its site; the group's Cl moves to a surface Si atom that is three or more bonds from its site, and its Si atom bonds to a surface Si atom that is bonded to its site; the group's Cl moves to a surface Si atom that is three or more bonds from its site, and its Si atom bonds to a surface Si atom that is two bonds from its site; the group's Cl moves to a surface Si atom that is three or more bonds from its site, and its Si atom bonds to a surface Si atom that is three or more bonds from its site. 4 of the lowest paths were then tried in DFT. The record gives one that runs downhill from the gas if there is one, and otherwise the lowest, preferring those without side reactions. Each saddle has a negative curvature in DFT, and was followed down on both sides. A lower path, or another reaction altogether, may exist.", "zero_point_terms": "They are harmonic, from the vibrations of 13 atoms at and around the reacting bonds, with all the others held. Each is for r²SCAN+rVV10's own states, and needn't suit a method whose value is between others.", "warnings": "The optimiser's points go through the program's interface for dynamics, which can warn of a trajectory's energy whenever the search jumps to an unrelated structure. A real change of electronic state at a given structure shows against its single point, and is then listed as a doubt."}, "known_errors": ["This sort of step missed our check against measurements. Against a barrier that we estimated from the measured lifetime of SiH₃ on Si(001) and an assumed prefactor, with zero-point terms added and the lowest of our mechanisms, r²SCAN+rVV10 was 0.34 eV too low (36% of its size). On the same structures the error was 0.34 eV (37%) in HSE06-D3(BJ), 0.53 eV (56%) in rev-vdW-DF2, 0.40 eV (43%) in RPBE.", "In 94 random steps of this kind, a second search with two to four times the tries found a path more than 0.1 eV lower, or one with no barrier, in 6, where barriers averaged 1.0 eV. Six slower ones hadn't ended, and neither search can find a mechanism that wasn't among its routes.", "On our structures, mostly of non-metals, VASP's single points repeated 133 of r²SCAN+rVV10's barriers to 0.008 eV on average (1% of their mean size), and 159 reaction energies to 0.012 eV (1%). A finer k-mesh moved such values by under 0.01 eV on average (under 1%), and by 0.17 eV at most.", "Energies are electronic ones, extrapolated to no smearing, with no zero-point, thermal or entropy terms and no spin–orbit coupling. They hold for this slab and coverage, and the slab's size wasn't varied for this case."], "doubts": ["Some of these results are doubtful; see the notes after them."], "reacting_bonds": {"site_and_mechanism": "the group's Cl moves to a surface Si atom that is three or more bonds from its site, and its Si atom bonds to a surface Si atom that is two bonds from its site", "bonds_to_form": ["Cl147–Si10", "Si146–Si15"], "bonds_to_break": ["Si146–Cl147"]}, "outcome": "One saddle was found on the path.", "values": [{"quantity": "barrier", "definition": "The energy of the saddle less that of the surface before the step.", "eV": {"r²SCAN+rVV10": 0.67, "HSE06-D3(BJ)": 0.69, "rev-vdW-DF2": 0.58, "RPBE": 0.78}, "agreement": "The slab's 3 methods with dispersion span 0.11 eV, or 16% of r²SCAN+rVV10's value.", "zero_point_term_to_add_eV": {"r²SCAN+rVV10": -0.02}}, {"quantity": "reverse barrier", "definition": "The energy of the saddle less that of the path's end.", "eV": {"r²SCAN+rVV10": 1.31, "HSE06-D3(BJ)": 1.18, "rev-vdW-DF2": 0.89, "RPBE": 1.08}, "agreement": "The slab's 3 methods with dispersion span 0.42 eV, or 32% of r²SCAN+rVV10's value.", "zero_point_term_to_add_eV": {"r²SCAN+rVV10": -0.02}}, {"quantity": "reaction energy", "definition": "The energy of the path's end less that of the surface before the step. It's negative where the step releases energy. The product is the minimum in which this path ends, relaxed again from a start with unpaired spins, and may not be the lowest.", "eV": {"r²SCAN+rVV10": -0.64, "HSE06-D3(BJ)": -0.49, "rev-vdW-DF2": -0.3, "RPBE": -0.3}, "agreement": "The slab's 3 methods with dispersion agree on the sign, and span 0.34 eV, or 53% of r²SCAN+rVV10's value. RPBE, without dispersion, has the same sign as r²SCAN+rVV10.", "zero_point_term_to_add_eV": {"r²SCAN+rVV10": 0.0}}, {"quantity": "reaction energy to the lowest product found", "definition": "The same equation's energy, to the lowest product of a separate search over sites and conformers, which a learned potential proposed and DFT relaxed. No path to that product was calculated. This case's series take this value. Its route or site, before it relaxed: the group's Cl moves to a surface Si atom that is three or more bonds from its site, and its Si atom bonds to a surface Si atom that is two bonds from its site. In it Si7 is bonded to Si23, Si146, Si8 and Si19; Si8 is bonded to Cl147, Si24, Si20 and Si7; Si146 is bonded to H148, H149, Si7 and Si11; Cl147 is bonded to Si8.", "eV": {"r²SCAN+rVV10": -0.76, "HSE06-D3(BJ)": -0.69, "rev-vdW-DF2": -0.65, "RPBE": -0.65}, "agreement": "The slab's 3 methods with dispersion agree on the sign, and span 0.11 eV, or 14% of r²SCAN+rVV10's value. RPBE, without dispersion, has the same sign as r²SCAN+rVV10."}], "rate_constants": {"about": "log₁₀ of rates in s⁻¹ over one saddle at one site, by harmonic transition-state theory. Each takes its method's energies, and r²SCAN+rVV10's quantum vibrations of the atoms that the zero-point terms cover, with those under 50 cm⁻¹ raised to that. The spread is that of the methods with dispersion. It isn't the whole error, since tunnelling, other paths, anharmonic motion and the other atoms' entropy are left out. None is given where a barrier is too low for the theory, or from a molecule that the method binds by under 3kT. They haven't been checked against measurements, and aren't rates of growth or etching.", "tables": [{"of": "From the surface before the step over the saddle.", "rates": [{"celsius": 400, "log10_per_second": {"r²SCAN+rVV10": 7.1, "HSE06-D3(BJ)": 6.9, "rev-vdW-DF2": 7.7, "RPBE": 6.3}, "spread_in_decades": 0.8}, {"celsius": 600, "log10_per_second": {"r²SCAN+rVV10": 8.2, "HSE06-D3(BJ)": 8.1, "rev-vdW-DF2": 8.7, "RPBE": 7.6}, "spread_in_decades": 0.6}, {"celsius": 800, "log10_per_second": {"r²SCAN+rVV10": 8.9, "HSE06-D3(BJ)": 8.8, "rev-vdW-DF2": 9.3, "RPBE": 8.4}, "spread_in_decades": 0.5}, {"celsius": 1000, "log10_per_second": {"r²SCAN+rVV10": 9.4, "HSE06-D3(BJ)": 9.3, "rev-vdW-DF2": 9.7, "RPBE": 9.0}, "spread_in_decades": 0.4}]}, {"of": "Backwards from the path's end over the saddle.", "rates": [{"celsius": 400, "log10_per_second": {"r²SCAN+rVV10": 3.0, "HSE06-D3(BJ)": 3.9, "rev-vdW-DF2": 6.1, "RPBE": 4.8}, "spread_in_decades": 3.1}, {"celsius": 600, "log10_per_second": {"r²SCAN+rVV10": 5.3, "HSE06-D3(BJ)": 6.0, "rev-vdW-DF2": 7.7, "RPBE": 6.6}, "spread_in_decades": 2.4}, {"celsius": 800, "log10_per_second": {"r²SCAN+rVV10": 6.7, "HSE06-D3(BJ)": 7.2, "rev-vdW-DF2": 8.6, "RPBE": 7.8}, "spread_in_decades": 1.9}, {"celsius": 1000, "log10_per_second": {"r²SCAN+rVV10": 7.6, "HSE06-D3(BJ)": 8.1, "rev-vdW-DF2": 9.3, "RPBE": 8.6}, "spread_in_decades": 1.7}]}]}, "notes": ["The search met a form of the surface 0.14 eV below the one that it began from, and energies count from the lower. A state that doesn't share that form may be too high by about as much.", "HSE06-D3(BJ)'s values are less sure, since the program warned of the surface before the step, the path's start, the saddle and the path's end (dispersion reference change)."], "states": {"about": "All of these are r²SCAN+rVV10's, unless a key names another method. An atom's number is its place in the cell, and a bonded neighbour is any atom within about 1.3 times the sum of the covalent radii, which at a saddle can be a mere contact. Energies count from the surface before the step, with any arriving gas far away. An imaginary wavenumber is from DFT's curvature along a direction that the optimiser's model gave, so its size is a lower limit. Stiff vibrations are the harmonic ones above 1300 cm⁻¹, of the atoms around the reacting bonds alone. Bader's charges are left out where their basins were doubtful, and on a slab with covalent bonds between like atoms, where their signs can mislead. Löwdin's are on another scale, and are too positive by the electrons that their orbitals miss, as their mean shows. Atoms' moments are Hirshfeld's. A slab's gap and edges are those of the whole thin slab at its k-points, surface states and underside included, so they aren't the material's own. Those points omit Γ, so they can overstate even the slab's gap, and serve only to compare states. The dipole is the whole cell's, and is positive where its positive end is on top.", "in_order": [{"state": "the surface before the step", "is": "a minimum", "energy_eV": 0.0, "lengths_Å": {"Cl147–Si10": 3.61, "Si146–Si15": 4.49, "Si146–Cl147": 2.08}, "stiff_vibrations_per_cm": [2221, 2236], "bonded_neighbours_Å": {"Si10": "Si9 2.34, Si22 2.35, Si26 2.35", "Si15": "Si16 2.31, Si31 2.38, Si27 2.39", "Si146": "H148 1.48, H149 1.48, Cl147 2.08, Si11 2.33", "Cl147": "Si146 2.08"}, "loewdin_charges_e": {"Si10": 0.25, "Si15": -0.12, "Si146": 0.64, "Cl147": -0.26, "mean of all atoms": 0.04}, "gap_eV": {"r²SCAN+rVV10": 0.53, "HSE06-D3(BJ)": 0.89}, "band_edges_from_the_vacuum_eV": {"r²SCAN+rVV10": {"highest_filled": -5.31, "lowest_empty": -4.79}, "HSE06-D3(BJ)": {"highest_filled": -5.48, "lowest_empty": -4.59}}, "dipole_e_Å": -0.36}, {"state": "the path's start", "is": "a minimum", "energy_eV": 0.0, "lengths_Å": {"Cl147–Si10": 3.61, "Si146–Si15": 4.49, "Si146–Cl147": 2.08}, "stiff_vibrations_per_cm": [2221, 2236], "bonded_neighbours_Å": {"Si10": "Si9 2.34, Si22 2.35, Si26 2.35", "Si15": "Si16 2.31, Si31 2.38, Si27 2.39", "Si146": "H148 1.48, H149 1.48, Cl147 2.08, Si11 2.33", "Cl147": "Si146 2.08"}, "loewdin_charges_e": {"Si10": 0.25, "Si15": -0.12, "Si146": 0.64, "Cl147": -0.26, "mean of all atoms": 0.04}, "gap_eV": {"r²SCAN+rVV10": 0.53, "HSE06-D3(BJ)": 0.89}, "dipole_e_Å": -0.36}, {"state": "the saddle", "is": "a saddle", "energy_eV": 0.67, "lengths_Å": {"Cl147–Si10": 2.29, "Si146–Si15": 3.11, "Si146–Cl147": 2.56}, "angles_deg": {"Si146–Cl147–Si10": 116, "Cl147–Si146–Si15": 151}, "imaginary_wavenumber_per_cm": 186, "stiff_vibrations_per_cm": [2207, 2244], "bonded_neighbours_Å": {"Si10": "Cl147 2.29, Si22 2.36, Si26 2.36, Si9 2.51", "Si15": "Si16 2.35, Si27 2.39, Si31 2.42", "Si146": "H149 1.48, H148 1.48, Si11 2.37, Cl147 2.56", "Cl147": "Si10 2.29, Si146 2.56"}, "loewdin_charges_e": {"Si10": 0.3, "Si15": -0.14, "Si146": 0.53, "Cl147": -0.18, "mean of all atoms": 0.04}, "gap_eV": {"r²SCAN+rVV10": 0.43, "HSE06-D3(BJ)": 0.78}, "dipole_e_Å": -0.25}, {"state": "the path's end", "is": "a minimum", "energy_eV": -0.64, "lengths_Å": {"Cl147–Si10": 2.08, "Si146–Si15": 2.41, "Si146–Cl147": 4.38}, "stiff_vibrations_per_cm": [2163, 2185], "bonded_neighbours_Å": {"Si10": "Cl147 2.08, Si22 2.37, Si26 2.38, Si9 2.41", "Si15": "Si27 2.36, Si16 2.39, Si146 2.41, Si31 2.42", "Si146": "H148 1.49, H149 1.49, Si15 2.41, Si11 2.41", "Cl147": "Si10 2.08"}, "loewdin_charges_e": {"Si10": 0.38, "Si15": 0.01, "Si146": 0.35, "Cl147": -0.23, "mean of all atoms": 0.04}, "moments_muB": {"cell": 0.0, "Si16": -0.57, "Si9": 0.57, "Si3": -0.13, "Si4": 0.11}, "gap_eV": {"r²SCAN+rVV10": 0.53, "HSE06-D3(BJ)": 0.85}, "dipole_e_Å": -0.34}]}, "structures": {"about": "Positions in Å of the reacting groups and the atoms that hold them, with the vacuum along +z. The slab is periodic in its plane, so two bonded atoms may be printed a cell apart. The minima and saddles are r²SCAN+rVV10's.", "the path's start": "Si9 0.68 7.80 15.15; Si10 2.91 7.80 14.45; Si11 8.47 7.80 14.85; Si15 8.46 11.68 15.09; Si16 10.67 11.74 14.43; Si22 3.78 5.75 13.71; Si26 3.78 9.86 13.71; Si27 7.92 9.81 13.70; Si31 7.91 13.56 13.72; Si146 7.63 7.71 17.02; Cl147 5.60 7.30 16.81; H148 8.21 6.61 17.82; H149 7.74 8.99 17.76", "the saddle": "Si9 0.82 7.81 15.31; Si10 3.26 7.81 14.75; Si11 8.30 7.91 14.76; Si15 8.41 11.51 15.04; Si16 10.68 11.72 14.44; Si22 3.77 5.78 13.66; Si26 3.81 9.83 13.66; Si27 7.95 9.82 13.42; Si31 7.86 13.49 13.77; Si146 6.86 9.09 16.22; Cl147 4.73 7.72 16.50; H148 6.95 9.26 17.69; H149 5.95 10.05 15.57", "the path's end": "Si9 0.83 7.81 14.84; Si10 3.24 7.80 14.84; Si11 8.50 8.00 14.87; Si15 8.58 11.45 14.89; Si16 10.96 11.66 14.80; Si22 3.78 5.79 13.70; Si26 3.81 9.81 13.70; Si27 7.98 9.74 13.37; Si31 7.88 13.51 13.82; Si146 7.83 9.74 16.41; Cl147 3.94 7.78 16.80; H148 8.26 9.73 17.84; H149 6.34 9.78 16.34"}, "notes_on_the_results": {"doubts": ["A further relaxation, which began with an unpaired electron on each lone dangling bond, lowered the path's end by 0.32 eV in r²SCAN+rVV10, and the values use that form. The way to it wasn't calculated, and any other state with two such bonds may be too high by about as much.", "The program warned of the lowest product in HSE06-D3(BJ) (dispersion reference change)."]}, "run_times": ["relaxations with the learned potential PET-MAD and D3(BJ) (149 atoms): 62 s on 8 vCPUs (Intel Xeon).", "r²SCAN+rVV10 relaxation in our DFT code, with the learned potential PET-MAD choosing the steps, 16 runs (149 to 151 atoms): 92 to 972 s each on 16 vCPUs (AMD EPYC, Intel Xeon).", "r²SCAN+rVV10 single point in our DFT code, with a search for lower electronic states, 21 runs (149 atoms): 185 to 1,370 s each on 16 vCPUs (AMD EPYC, AMD EPYC 9755, Intel Xeon).", "search for the step's paths with the learned potential PET-MAD and D3(BJ) (149 atoms): 2,913 s on 16 vCPUs (Intel Xeon).", "r²SCAN+rVV10 search for saddles and their ends in our DFT code, with the learned potential PET-MAD choosing the steps, 2 runs (149 atoms): 1,234 to 1,614 s each on 16 vCPUs (AMD EPYC).", "rev-vdW-DF2 single point in our DFT code, with a search for lower electronic states, 2 runs (149 atoms): 86 to 537 s each on 16 vCPUs (AMD EPYC, Intel Xeon).", "RPBE single point in our DFT code, with a search for lower electronic states, 2 runs (149 atoms): 123 to 429 s each on 16 vCPUs (AMD EPYC, Intel Xeon).", "HSE06-D3(BJ) single point in our DFT code, with a search for lower electronic states (149 atoms): 19 s on one H200.", "rev-vdW-DF2 single points on 3 structures in our DFT code, with a search for lower electronic states, 2 runs (149 atoms): 259 to 509 s each on 16 vCPUs (AMD EPYC).", "RPBE single points on 3 structures in our DFT code, with a search for lower electronic states, 2 runs (149 atoms): 497 to 605 s each on 16 vCPUs (AMD EPYC, Intel Xeon).", "HSE06-D3(BJ) single points on 3 structures in our DFT code, with a search for lower electronic states (149 atoms): 59 s on one H200.", "r²SCAN+rVV10 force constants by finite differences in our DFT code, 7 runs (149 atoms): 1,124 to 5,424 s each on 16 vCPUs (AMD EPYC, Intel Xeon).", "HSE06-D3(BJ) single points on 3 structures in our DFT code, with a search for lower electronic states (149 atoms): 94 s on one H100.", "search for the lowest product with the learned potential PET-MAD and D3(BJ) (149 atoms): 666 s on 16 vCPUs (Intel Xeon).", "HSE06-D3(BJ) single point in our DFT code, with a search for lower electronic states (149 atoms): 1,031 s on 16 vCPUs (Intel Xeon)."]}